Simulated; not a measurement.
{"formula": "Cs2Hg3Se4", "space_group": "Ibam", "property": "infrared spectrum", "method": {"name": "r²SCAN+rVV10, from the harmonic vibrations at Γ and the Born charges, with the response to a field in r²SCAN", "program": "dft", "known_error": "In our tests of r²SCAN on 200 measured infrared and Raman lines of 41 crystals, half of the frequencies were within 1.6% and nine in ten within 7%, soft ones worst, but no intensity was compared with a measurement."}, "notes": ["By symmetry, the optical modes are 6Ag + 8B1g + 6B2g + 7B3g, seen in Raman spectra alone; 6B1u + 6B2u + 7B3u, seen in infrared spectra alone; and 5Au, seen in neither.", "Only a few kinds of bond are examined in naming a mode's motion, so it may also stretch others.", "The lines are at their harmonic, transverse frequencies. Stability away from Γ wasn't calculated. Intensities are areas, averaged over directions and for a mole of the formula as it's written. A relative one has the largest as 100, and is null where symmetry forbids the line. Brackets give the direction of the field that is absorbed. Only the main shares of the kinetic energy are given.", "The values leave out spin–orbit coupling.", "The remaining notes are on the crystal's structure and ground state.", "The gap in r²SCAN+rVV10 is typically 20 to 30% too narrow, by our tests."], "caution": "Some of these results are doubtful; see the notes after them.", "values": {"infrared_active_lines": 19, "strongest_line_cm-1": 233, "its_intensity_km_per_mol": 167, "total_intensity_km_per_mol": 956, "highest_polar_longitudinal_frequency_cm-1": 245, "lines": [{"frequency_cm-1": 22, "symmetry": "B2u (∥ b)", "relative_intensity": 51, "raman_active": false, "kinetic_energy": "Hg 44%, Se 31%, Cs 25%"}, {"frequency_cm-1": 27, "symmetry": "B2g", "relative_intensity": null, "raman_active": true, "kinetic_energy": "Hg 97%"}, {"frequency_cm-1": 31, "symmetry": "Au", "relative_intensity": null, "raman_active": false, "kinetic_energy": "Hg 63%, Cs 25%"}, {"frequency_cm-1": 32, "symmetry": "B3g", "relative_intensity": null, "raman_active": true, "kinetic_energy": "Hg 86%"}, {"frequency_cm-1": 33, "symmetry": "Ag", "relative_intensity": null, "raman_active": true, "kinetic_energy": "Hg 95%"}, {"frequency_cm-1": 33, "symmetry": "B2g", "relative_intensity": null, "raman_active": true, "kinetic_energy": "Hg 51%, Cs 32%, Se 17%"}, {"frequency_cm-1": 34, "symmetry": "B1g", "relative_intensity": null, "raman_active": true, "kinetic_energy": "Hg 67%, Se 24%"}, {"frequency_cm-1": 35, "symmetry": "B3u (∥ a)", "relative_intensity": 0, "raman_active": false, "kinetic_energy": "Hg 51%, Se 27%, Cs 22%"}, {"frequency_cm-1": 37, "symmetry": "B3g", "relative_intensity": null, "raman_active": true, "kinetic_energy": "Hg 68%, Se 21%"}, {"frequency_cm-1": 37, "symmetry": "B1u (∥ c)", "relative_intensity": 0, "raman_active": false, "kinetic_energy": "Hg 74%, Se 26%"}, {"frequency_cm-1": 40, "symmetry": "B3u (∥ a)", "relative_intensity": 3, "raman_active": false, "kinetic_energy": "Cs 67%, Hg 21%"}, {"frequency_cm-1": 40, "symmetry": "B1u (∥ c)", "relative_intensity": 5, "raman_active": false, "kinetic_energy": "Hg 85%"}, {"frequency_cm-1": 42, "symmetry": "B1g", "relative_intensity": null, "raman_active": true, "kinetic_energy": "Hg 60%, Se 23%, Cs 18%"}, {"frequency_cm-1": 42, "symmetry": "B2u (∥ b)", "relative_intensity": 0, "raman_active": false, "kinetic_energy": "Cs 94%"}, {"frequency_cm-1": 45, "symmetry": "B1g", "relative_intensity": null, "raman_active": true, "kinetic_energy": "Hg 63%, Cs 31%"}, {"frequency_cm-1": 46, "symmetry": "B3u (∥ a)", "relative_intensity": 10, "raman_active": false, "kinetic_energy": "Hg 80%, Se 17%"}, {"frequency_cm-1": 47, "symmetry": "Ag", "relative_intensity": null, "raman_active": true, "kinetic_energy": "Cs 98%"}, {"frequency_cm-1": 49, "symmetry": "B3g", "relative_intensity": null, "raman_active": true, "kinetic_energy": "Cs 65%, Hg 20%, Se 15%"}, {"frequency_cm-1": 55, "symmetry": "B2u (∥ b)", "relative_intensity": 1, "raman_active": false, "kinetic_energy": "Hg 79%, Se 17%"}, {"frequency_cm-1": 59, "symmetry": "B2g", "relative_intensity": null, "raman_active": true, "kinetic_energy": "Cs 60%, Hg 26%"}, {"frequency_cm-1": 59, "symmetry": "B1g", "relative_intensity": null, "raman_active": true, "kinetic_energy": "Cs 62%, Hg 30%"}, {"frequency_cm-1": 59, "symmetry": "Ag", "relative_intensity": null, "raman_active": true, "kinetic_energy": "Cs 77%, Se 20%"}, {"frequency_cm-1": 59, "symmetry": "Au", "relative_intensity": null, "raman_active": false, "kinetic_energy": "Cs 67%, Hg 31%"}, {"frequency_cm-1": 61, "symmetry": "B1u (∥ c)", "relative_intensity": 37, "raman_active": false, "kinetic_energy": "Se 64%, Cs 31%"}, {"frequency_cm-1": 62, "symmetry": "B3u (∥ a)", "relative_intensity": 59, "raman_active": false, "kinetic_energy": "Se 62%, Hg 34%"}, {"frequency_cm-1": 66, "symmetry": "B3g", "relative_intensity": null, "raman_active": true, "kinetic_energy": "Hg 52%, Se 40%"}, {"frequency_cm-1": 68, "symmetry": "B1u (∥ c)", "relative_intensity": 7, "raman_active": false, "kinetic_energy": "Cs 45%, Se 33%, Hg 22%"}, {"frequency_cm-1": 70, "symmetry": "B1g", "relative_intensity": null, "raman_active": true, "kinetic_energy": "Cs 71%, Se 18%"}, {"frequency_cm-1": 71, "symmetry": "B3u (∥ a)", "relative_intensity": 0, "raman_active": false, "kinetic_energy": "Cs 79%"}, {"frequency_cm-1": 75, "symmetry": "B3g", "relative_intensity": null, "raman_active": true, "kinetic_energy": "Se 71%, Hg 23%"}, {"frequency_cm-1": 78, "symmetry": "Au", "relative_intensity": null, "raman_active": false, "kinetic_energy": "Se 88%"}, {"frequency_cm-1": 79, "symmetry": "B2u (∥ b)", "relative_intensity": 85, "raman_active": false, "kinetic_energy": "Cs 53%, Se 45%"}, {"frequency_cm-1": 82, "symmetry": "B1g", "relative_intensity": null, "raman_active": true, "kinetic_energy": "Se 82%"}, {"frequency_cm-1": 89, "symmetry": "B2g", "relative_intensity": null, "raman_active": true, "kinetic_energy": "Se 91%"}, {"frequency_cm-1": 94, "symmetry": "Ag", "relative_intensity": null, "raman_active": true, "kinetic_energy": "Se 79%, Cs 20%"}, {"frequency_cm-1": 128, "symmetry": "B3g", "relative_intensity": null, "raman_active": true, "kinetic_energy": "Se 89%", "motion": "stretches Hg–Se"}, {"frequency_cm-1": 138, "symmetry": "B3u (∥ a)", "relative_intensity": 72, "raman_active": false, "kinetic_energy": "Se 89%", "motion": "stretches Hg–Se"}, {"frequency_cm-1": 140, "symmetry": "B1g", "relative_intensity": null, "raman_active": true, "kinetic_energy": "Se 77%, Hg 22%", "motion": "stretches Hg–Se"}, {"frequency_cm-1": 141, "symmetry": "B1u (∥ c)", "relative_intensity": 32, "raman_active": false, "kinetic_energy": "Se 77%, Hg 23%", "motion": "stretches Hg–Se"}, {"frequency_cm-1": 143, "symmetry": "B2u (∥ b)", "relative_intensity": 57, "raman_active": false, "kinetic_energy": "Se 80%, Hg 19%", "motion": "stretches Hg–Se"}, {"frequency_cm-1": 144, "symmetry": "B2g", "relative_intensity": null, "raman_active": true, "kinetic_energy": "Se 77%, Hg 23%", "motion": "stretches Hg–Se"}, {"frequency_cm-1": 148, "symmetry": "Au", "relative_intensity": null, "raman_active": false, "kinetic_energy": "Se 99%", "motion": "stretches Hg–Se"}, {"frequency_cm-1": 149, "symmetry": "Ag", "relative_intensity": null, "raman_active": true, "kinetic_energy": "Se 98%", "motion": "stretches Hg–Se"}, {"frequency_cm-1": 187, "symmetry": "B2u (∥ b)", "relative_intensity": 5, "raman_active": false, "kinetic_energy": "Se 100%", "motion": "stretches Hg–Se"}, {"frequency_cm-1": 188, "symmetry": "B2g", "relative_intensity": null, "raman_active": true, "kinetic_energy": "Se 100%", "motion": "stretches Hg–Se"}, {"frequency_cm-1": 189, "symmetry": "Au", "relative_intensity": null, "raman_active": false, "kinetic_energy": "Se 100%", "motion": "stretches Hg–Se"}, {"frequency_cm-1": 194, "symmetry": "Ag", "relative_intensity": null, "raman_active": true, "kinetic_energy": "Se 100%", "motion": "stretches Hg–Se"}, {"frequency_cm-1": 233, "symmetry": "B3u (∥ a)", "relative_intensity": 100, "raman_active": false, "kinetic_energy": "Se 58%, Hg 42%", "motion": "stretches Hg–Se"}, {"frequency_cm-1": 234, "symmetry": "B3g", "relative_intensity": null, "raman_active": true, "kinetic_energy": "Se 59%, Hg 41%", "motion": "stretches Hg–Se"}, {"frequency_cm-1": 236, "symmetry": "B1u (∥ c)", "relative_intensity": 45, "raman_active": false, "kinetic_energy": "Se 59%, Hg 41%", "motion": "stretches Hg–Se"}, {"frequency_cm-1": 240, "symmetry": "B1g", "relative_intensity": null, "raman_active": true, "kinetic_energy": "Se 61%, Hg 39%", "motion": "stretches Hg–Se"}]}, "structure": {"cell": {"a": 6.456, "b": 12.11, "c": 14.77}, "sites": [["Cs", "8j", 0.2326, 0.3811, 0], ["Hg", "4a", 0, 0, 0.25], ["Hg", "8g", 0, 0.3366, 0.25], ["Se", "16k", 0.2184, 0.133, 0.1385]], "relaxed_in": "r²SCAN+rVV10", "starting_structure": "a calculated one from the Materials Project"}, "ground_state": {"method": "r²SCAN+rVV10", "program": "dft", "energy_above_hull_meV_per_atom": 0, "magnetic_order": "none"}, "notes_on_the_results": {"notes": ["The second strongest line, at 79 cm⁻¹, is 85% as strong as the strongest, so a small error could make them change places.", "The Born charges, as means over directions and each element's atoms, are 1.45 for Cs, 1.84 for Hg and −2.11 for Se. A line's dipole needn't follow from the mean Born charges, since their principal values run from 0.54 to 2.83 for Hg and from −2.63 to −1.70 for Se."]}, "run_times": {"this_property": ["r²SCAN+rVV10 finite-difference Γ-point phonons with their ground state (18 atoms, 45 k-points): 3.1 min on 16 vCPUs (AMD EPYC).", "r²SCAN DFPT permittivity and Born charges with their ground state (18 atoms, 45 k-points, further k-points of its own for the field's response): 47 s on 16 vCPUs (AMD EPYC).", "Together these used 62 vCPU-minutes."]}}